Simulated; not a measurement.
{"formula": "InAlSe2", "space_group": "P-1", "property": "effective masses", "method": {"name": "r²SCAN+rVV10 without spin–orbit coupling or phonons, as the bare bands' conductivity masses, averaged over each edge's carriers at 300 K", "program": "The DFT code and BoltzTraP2 26.3.1", "known_error": "In our tests against HSE06 with spin–orbit coupling, r²SCAN's mean masses were 8% off for the electrons of 12 semiconductors and 13% off for the holes of nine, which were mostly too light."}, "notes": ["A carrier's mass is the harmonic mean over directions.", "The distance to the next band is the least at one k-point, among the states within 0.1 eV of the edge.", "Spin–orbit coupling on its heavy atoms can change the masses markedly.", "Coordinates of k are in the reciprocal axes of the conventional cell."], "caution": "The crystal's structure or ground state is in some doubt; see the notes after the results.", "values": {"electron_mass_mₑ": 0.32, "electron_masses_by_direction_mₑ": {"at 16° from [110]": 0.17, "at 9° from the normal to the ab plane": 0.34, "at 16° from a": 1.6}, "electron_density_of_states_mass_mₑ": 0.56, "effective_density_of_conduction_states_at_300_K_per_cm3": 1e+19, "conduction_bottom_at": "zone-boundary point k = (0.5, −0.5, 0.5)", "distance_to_the_next_conduction_band_eV": 1.22, "hole_mass_mₑ": 0.37, "hole_masses_by_direction_mₑ": {"at 21° from b": 0.23, "at 9° from a": 0.31, "at 6° from the normal to the ab plane": 1.9}, "hole_density_of_states_mass_mₑ": 0.51, "effective_density_of_valence_states_at_300_K_per_cm3": 9.2e+18, "valence_top_at": "zone-boundary point k = (0.5, −0.5, 0)", "distance_to_the_next_valence_band_eV": 0.99}, "structure": {"cell": {"a": 6.158, "b": 6.362, "c": 6.974, "alpha": 104.51, "beta": 102.56, "gamma": 118.32}, "sites": [["In", "2i", 0.2139, 0.1929, 0.4006], ["Al", "2i", 0.2534, 0.5153, 0.0002], ["Se", "2i", 0.1461, 0.6483, 0.2987], ["Se", "2i", 0.3254, 0.1712, 0.9962]], "relaxed_in": "r²SCAN+rVV10", "starting_structure": "a calculated one from the Alexandria database"}, "ground_state": {"method": "r²SCAN+rVV10", "program": "dft", "energy_above_hull_meV_per_atom": 62, "magnetic_order": "none"}, "notes_on_the_results": {"notes": ["The remaining notes are on the crystal's structure and ground state.", "The crystal's relaxation began in space group P1 with 8 atoms in the primitive cell, and ended within 0.03 Å of the higher symmetry of space group P-1.", "The crystal lies 62 meV per atom above another structure of this formula, one from OQMD in space group I4/mcm.", "At its size, the gap in r²SCAN+rVV10 is typically 20 to 40% too narrow, by our tests, and can be under half the real one."]}, "run_times": {"this_property": ["r²SCAN+rVV10 single point with band energies, 5 runs (8 atoms, 5×5×5 k-mesh): from 16 s (bands at 284 k-points) to 24 s (bands at 320 k-points) on 16 vCPUs (Intel Xeon), summing to 97 s.", "BoltzTraP2, band interpolation and Boltzmann transport (8 atoms, 2 bands, 655 irreducible k-points): 7 s on 4 vCPUs (AMD EPYC).", "Together these used 26 vCPU-minutes."]}}